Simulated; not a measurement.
{"formula": "HgAl2Te4", "space_group": "I-4", "property": "electronic permittivity and Born charges", "method": {"name": "HSE06 perturbation theory, with the ions held, on the structure from r²SCAN+rVV10", "program": "dft", "known_error": "In our tests of HSE06 on 19 crystals without moments, the electronic permittivity was typically 2% from the measured one, and at worst 35% too low."}, "notes": ["Those differ slightly, which adds to the error of any difference between the runs, and can by itself fail a check.", "The indices and the reflectance, at normal incidence, hold well below the gap and above the vibrations, and the polarisability is by Clausius and Mossotti's relation. A single permittivity is a mean over directions, and the single index and the reflectance follow from the mean electronic permittivity. The principal indices are listed lowest first, and the birefringence is their spread.", "Tensors have x along a and y in the plane of a and b, and a Born tensor is that of the atom at its site's listed position, with a row for each direction of the field. An element's sites are numbered in the structure's order.", "The structure's stability wasn't tested in HSE06.", "The values leave out spin–orbit coupling.", "The remaining notes are on the crystal's structure and ground state.", "The gap in r²SCAN+rVV10 is typically 20 to 30% too narrow, by our tests.", "With spin–orbit coupling a gap in r²SCAN+rVV10 is usually too narrow, so it needn't be nearer the real one than the gap without."], "structure": {"cell": {"a": 6.176, "c": 11.795}, "sites": [["Hg", "2a", 0, 0, 0], ["Al", "2b", 0, 0, 0.5], ["Al", "2c", 0, 0.5, 0.25], ["Te", "8g", 0.2243, 0.2465, 0.6386]], "relaxed_in": "r²SCAN+rVV10", "starting_structure": "a calculated one from the Materials Project"}, "values": {"electronic_permittivity": 7.93, "refractive_index": 2.82, "principal_refractive_indices": [2.78, 2.833, 2.833], "birefringence": 0.053, "reflectance_below_the_gap": 0.226, "electronic_polarisability_Å3_per_formula_unit": 37.5, "electronic_permittivity_tensor": [[8.02, 0, 0], [0, 8.02, 0], [0, 0, 7.73]], "born_charges_e": [{"site": "Hg", "mean": 2.62, "tensor": [[2.76, -0.27, 0], [0.27, 2.76, 0], [0, 0, 2.33]]}, {"site": "Al1", "mean": 2.45, "tensor": [[2.56, 0.5, 0], [-0.5, 2.56, 0], [0, 0, 2.25]]}, {"site": "Al2", "mean": 2.45, "tensor": [[2.27, 0.19, 0], [-0.19, 2.27, 0], [0, 0, 2.8]]}, {"site": "Te", "mean": -1.88, "tensor": [[-1.99, -0.62, -0.45], [-0.41, -1.8, 0.34], [-0.45, 0.53, -1.85]]}]}, "ground_state": {"method": "r²SCAN+rVV10", "program": "dft", "energy_above_hull_meV_per_atom": 0, "magnetic_order": "none"}, "notes_on_the_results": {"notes": ["The field's first k-mesh was too coarse, so HSE06's response is from a finer one."]}, "run_times": {"this_property": ["HSE06 single point (7 atoms, 16 k-points): 12 s on 16 vCPUs (AMD EPYC).", "HSE06 DFPT permittivity and Born charges with their ground state (7 atoms, 16 k-points): 4.9 min on 16 vCPUs (AMD EPYC).", "r²SCAN DFPT permittivity and Born charges with their ground state (7 atoms, 16 k-points): 58 s on 4 vCPUs (AMD EPYC).", "r²SCAN DFPT permittivity and Born charges with their ground state (7 atoms, 75 k-points, 7×7×7 k-mesh for the density and further k-points of its own for the field's response): 97 s on 4 vCPUs (AMD EPYC 9R45).", "HSE06 DFPT permittivity and Born charges with their ground state (7 atoms, 75 k-points, further k-points of its own for the field's response): 2.7 min on 32 vCPUs (AMD EPYC).", "Together these used 3.0 vCPU-hours."]}}